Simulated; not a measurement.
{"formula": "Pa2Se4Br", "space_group": "Ima2", "property": "relaxed structure and formation energy", "method": {"name": "r²SCAN+rVV10", "program": "dft", "known_error": "On compounds of Pa to Cm in our tests, with or without rVV10, it missed over 50 measured formation enthalpies by 0.07 to 0.08 eV per atom and 147 volumes by 2.2% on average. Its competing phases and elements may have used any of our builds. Put on one zero, their energies agreed within 0.13 meV per atom in nine of ten, but about one magnetic run in fifty ended in another state."}, "notes": ["A learned potential took the relaxation's first steps, and DFT finished it. No distortion of lower symmetry was looked for, except any that an order of spins or orbitals brings, so the crystal may be unstable against one.", "The values with spin–orbit coupling rest on a further run, with no atom moved and the spins started along c. All the others leave it out. With Pa to Cm we haven't tested the coupling's effect on the formation energy against measurement, and it can differ much between functionals and between programs.", "The hull is built from a list of measured and predicted phases of these elements, in the same method. Most of those were relaxed by a learned potential and then loosely by DFT, which in a few left the potential's cell as it was.", "In our tests the cohesive energies of Th to Cm missed by up to 1 eV per atom.", "A label such as Pa1 counts that element's sites, in the structure's order.", "Our list of phases has no other structure of this formula, so none was compared.", "Few compounds of Pa have been made, so a missing competing phase is likelier than usual.", "A partly filled 5f shell has several states in r²SCAN, and a calculation can end in one that is up to 0.1 eV per atom above the lowest, with another gap and another ranking of the magnetic orders.", "The moments on protactinium are the spins alone, without the orbital moment, which opposes the spin and is usually as large or larger. The real moments on protactinium, and their order, may be quite different, or they may vanish.", "Protactinium has no stable isotope, so this crystal is radioactive.", "r²SCAN+rVV10 can give a metal moments that are too large, or that the real one lacks, and can choose the wrong order."], "caution": "Some of these results are doubtful; see the notes after them.", "values": {"formation_energy_eV_per_atom": -1.541, "energy_above_hull_meV_per_atom": 35, "cohesive_energy_eV_per_atom": 5.26, "band_gap_eV": 0.0, "states_at_fermi_level_per_eV_per_atom": 0.25, "unenhanced_sommerfeld_coefficient_mJ_per_K2_per_mol_of_atoms": 0.59, "density_g_per_cm3": 7.15, "volume_Å3_per_atom": 28.44, "magnetic_order": "ferromagnetic", "kind_of_order_is_decided_in_this_method": false, "net_moment_μB_per_formula_unit": 1.0, "formation_energy_with_spin_orbit_eV_per_atom": -1.555, "band_gap_with_spin_orbit_eV": 0.0, "states_at_fermi_level_with_spin_orbit_per_eV_per_atom": 0.48, "dimensions_of_bonding": 3, "is_polar": true, "nearest_neighbours_Å": {"Pa–Se": 2.77, "Pa–Br": 2.94}, "neighbours": {"Pa1": "6 Se (2 at 2.87 and 4 at 2.99 Å) and 2 Br at 2.94 Å", "Pa2": "7 Se at 2.77 to 2.92 Å", "Se1": "3 Pa at 2.87 Å", "Se2": "4 Pa (1 at 2.85, 1 at 2.92 and 2 at 2.99 Å) and 1 Br at 3.14 Å", "Se3": "3 Pa (1 at 2.77, 1 at 2.86 and 1 at 2.99 Å)", "Br": "2 Pa at 2.94 Å and 1 Se at 3.14 Å"}, "shortest_distances_of_other_pairs_Å": {"Pa–Pa": 3.89}, "lowest_mixture_of_other_formulas": [{"formula": "PaSe2Br", "space_group": "P2_1/m", "share_of_atoms": 0.571, "formation_energy_eV_per_atom": -1.53, "structure_is_from": "our own calculations"}, {"formula": "PaSe2", "space_group": "Pnma", "share_of_atoms": 0.429, "formation_energy_eV_per_atom": -1.637, "structure_is_by_analogy": true}], "energy_above_that_mixture_meV_per_atom": 35}, "structure": {"cell": {"a": 7.878, "b": 14.106, "c": 7.167}, "sites": [["Pa", "4a", 0, 0, 0], ["Pa", "4b", 0.25, 0.1964, 0.4119], ["Se", "4b", 0.25, 0.0024, 0.292], ["Se", "4b", 0.25, 0.1095, 0.7708], ["Se", "8c", 0.0084, 0.2009, 0.1311], ["Br", "4b", 0.25, 0.6131, 0.2915]], "relaxed_in": "r²SCAN+rVV10", "before_relaxation": {"source": "a calculated one from the Alexandria database", "space_group": "Ima2", "cell": {"a": 8.068, "b": 14.141, "c": 7.222}, "sites": [["Pa", "4a", 0, 0, 0], ["Pa", "4b", 0.25, 0.1982, 0.4113], ["Se", "4b", 0.25, 0.0027, 0.2827], ["Se", "4b", 0.25, 0.1074, 0.7704], ["Se", "8c", 0.013, 0.2001, 0.13], ["Br", "4b", 0.25, 0.6148, 0.302]]}}, "notes_on_the_results": {"notes": ["The states at the Fermi level are averaged over about 0.1 eV. Its bands overlap so little that this average may be what gives it most of them, so they and the Sommerfeld coefficient are only rough.", "Through its 6 Se and 2 Br, Pa1 shares faces with 2 Pa, edges with 4 Pa, and corners with 2 Pa. Through its 7 Se, Pa2 shares faces with 2 Pa, edges with 4 Pa, and corners with 2 Pa.", "The formation energy is relative to tetragonal Pa, trigonal Se and solid Br₂.", "The magnetic order is undecided, since the lowest states are too close to rank with confidence.", "It has no gap, as the valence and conduction bands overlap, by at least 0.05 eV. r²SCAN puts the filled 5f levels of protactinium too high and the empty ones too low, which can close a gap, and then makes its magnetic order unreliable.", "With spin–orbit coupling it has no gap, as the valence and conduction bands, of both spins together, touch. Without it there is none, as they overlap by at least 0.05 eV."]}, "run_times": {"relaxation_and_ground_state": ["The learned potential PET-MAD, first guess at the structure, which DFT may not use (14 atoms): 11 s on 4 vCPUs (AMD EPYC).", "r²SCAN+rVV10 single point (14 atoms, 32 k-points, spin-polarised): 56 s on 4 vCPUs (Intel Xeon).", "r²SCAN+rVV10 single point, 15 runs: from 14 s (14 atoms, 135 k-points, light settings) to 6.0 min (28 atoms, 128 k-points, spin-polarised) on 16 vCPUs (Intel Xeon), summing to 27 min.", "r²SCAN+rVV10 relaxation, 2 runs (spin-polarised): 81 s (14 atoms, 120 k-points, 7 steps) and 4.7 min (28 atoms, 30 k-points, 6 steps) on 16 vCPUs (Intel Xeon).", "r²SCAN+rVV10 single point with band energies, 3 runs (14 atoms, 256 k-points, spin-polarised): from 68 s (bands at 4 k-points) to 1.9 min (bands at 115 k-points) on 16 vCPUs (Intel Xeon), summing to 4.4 min.", "r²SCAN+rVV10 single point with density of states (14 atoms, 48 k-points, 384-point k-mesh for the density of states, spin-polarised): 51 s on 16 vCPUs (Intel Xeon).", "r²SCAN+rVV10+SOC single point with density of states (14 atoms, 48 k-points, 384-point k-mesh for the density of states): 17 min on 16 vCPUs (Intel Xeon).", "r²SCAN+rVV10+SOC single point with band energies (14 atoms, 48 k-points, bands at 16 k-points): 87 s on 16 vCPUs (Intel Xeon).", "Together these used 15 vCPU-hours."]}}